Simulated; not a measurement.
{"formula": "LaMg2H7", "space_group": "P4_12_12", "property": "quasiparticle band gap", "method": {"name": "G₀W₀ from r²SCAN with the DFT code's correction for the incomplete basis and the self-energy's off-diagonal terms, without phonons or spin–orbit coupling, but for the values that name the coupling", "program": "The DFT code, with the basis correction and the off-diagonal terms from", "known_error": "In our tests on 3 compounds of La or Th, G₀W₀ from r²SCAN with the basis correction and the off-diagonal terms missed 3 measured band gaps by 0.4 eV on average (by 7% in the median) and by 0.6 at worst, and was always too wide. Spin–orbit coupling was included in those tests."}, "notes": ["For the gap with spin–orbit coupling, each band edge is moved as the coupling moves it in r²SCAN.", "Excitons absorb light below this gap: by some tens of meV in a covalent semiconductor, by up to several tenths of an eV in an oxide, and by 1 to 4 eV where molecular ions or separate groups, such as NO₂⁻ or VO₄³⁻, hold them.", "Coordinates of k are in the reciprocal axes of the conventional cell."], "structure": {"cell": {"a": 6.334, "c": 9.542}, "sites": [["La", "4a", 0.2285, 0.2285, 0], ["Mg", "8b", 0.023, 0.7375, 0.8993], ["H", "4a", 0.7404, 0.7404, 0], ["H", "8b", 0.0337, 0.9684, 0.3793], ["H", "8b", 0.0635, 0.434, 0.8229], ["H", "8b", 0.1655, 0.699, 0.5059]], "relaxed_in": "r²SCAN", "starting_structure": "a calculated one from the Materials Project"}, "values": {"band_gap_eV": 4.15, "gap_type": "indirect", "valence_top_at": "near k = (0, 0, 0.17)", "conduction_bottom_at": "near k = (0.4, 0.4, 0.17)", "least_direct_gap_eV": 4.45, "least_direct_gap_at": "near k = (0.31, 0.31, 0.27)", "numerical_error_eV": 0.27, "quasiparticle_weight_at_valence_top": 0.78, "quasiparticle_weight_at_conduction_bottom": 0.79, "gap_between_the_same_states_in_r²SCAN_eV": 2.99, "gap_between_the_same_states_with_bare_exchange_eV": 10.5, "band_gap_with_spin_orbit_eV": 4.12, "least_direct_gap_with_spin_orbit_eV": 4.44}, "ground_state": {"method": "r²SCAN", "program": "dft", "energy_above_hull_meV_per_atom": 0, "band_gap_eV": 2.99, "magnetic_order": "none"}, "notes_on_the_results": {"notes": ["On 16 k-points, with the screening and the empty bands cut off at 100 eV, G₀W₀'s gap is an unconverged 4.27 eV between the two states that form the edges with the basis correction, but before the bands mix. Extrapolating the mesh, from 8 and 16 points, changes that by 0.00 eV. The DFT code's own correction for the incomplete basis, taken from two further runs on that finer mesh, one without it and one with it and with the program's own choice of bands and screening cutoff, changes it by +0.01 eV. The self-energy's off-diagonal terms, which let the bands mix, are from one more run on that mesh, with more bands, and change the gap by −0.13 eV. An edge lies between the mesh's points, where the correction is interpolated. The numerical error is about ±0.27 eV, mostly from the basis. The basis's share of that error isn't measured for this crystal, but is taken as 40% of the correction, and at least 0.25 eV. That of the mixing is taken as 1% of the gap.", "r²SCAN can mix the empty f levels of La with the d levels, which the off-diagonal terms can undo.", "The weights Z, the gaps between the same states and any remark on the bands' order are for the states before they mix.", "The compact f levels of La converge very slowly with the basis in GW, so where they form a band edge, the gap rests on the DFT code's correction for that basis, and may be off by a few tenths of an eV.", "The quasiparticle equation is linearised, but for the off-diagonal terms' effect, which is the difference between its roots with and without them. The weights Z are from the runs without the basis correction.", "The DFT code gives the quasiparticle levels and their correction for the basis, and our own scripts extrapolate them in k-points and interpolate them onto a denser mesh of k-points."]}, "run_times": {"this_property": ["G₀W₀@r²SCAN quasiparticle energies with their ground state (40 atoms, 8 k-points, 945 bands, 100 eV screening cutoff): 3.0 min on 4 vCPUs (Intel Xeon).", "G₀W₀@r²SCAN quasiparticle energies with their ground state (40 atoms, 16 k-points, 945 bands, 100 eV screening cutoff): 2.7 min on 16 vCPUs (Intel Xeon).", "r²SCAN single point with band energies, 2 runs (40 atoms, 36 k-points): 20 s (bands at 2 k-points) and 22 s (bands at 4 k-points) on 4 vCPUs (Intel Xeon).", "G₀W₀@r²SCAN quasiparticle energies without the basis correction, with their ground state (40 atoms, 16 k-points, 945 bands, 100 eV screening cutoff): 4.5 min on 4 vCPUs (Intel Xeon).", "G₀W₀@r²SCAN quasiparticle energies with the basis correction, with their ground state (40 atoms, 16 k-points, 617 bands, 101 eV screening cutoff): 3.9 min on 4 vCPUs (Intel Xeon).", "G₀W₀@r²SCAN quasiparticle energies with the basis correction and off-diagonal terms, with their ground state (40 atoms, 16 k-points, 869 bands, 101 eV screening cutoff): 46 min on 4 vCPUs (Intel Xeon).", "r²SCAN+SOC single point with band energies (40 atoms, 36 k-points, with a search for the band edges over many further k-points): 56 s on 16 vCPUs (Intel Xeon).", "Together these used 4.8 vCPU-hours."]}}